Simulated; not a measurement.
{"formula": "Na3Mn2HfS6", "space_group": "C2/m", "property": "relaxed structure and formation energy", "method": {"name": "r²SCAN", "program": "dft", "known_error": "On magnetic metals in our tests, it missed measured formation enthalpies by 0.08 eV per atom and volumes by 2% on average. Its competing phases and elements may have used any of our builds. Put on one zero, their energies agreed within 0.13 meV per atom in nine of ten, but about one magnetic run in fifty ended in another state."}, "notes": ["A learned potential took the relaxation's first steps, and DFT finished it. No distortion of lower symmetry was looked for, except any that an order of spins or orbitals brings, so the crystal may be unstable against one.", "The values with spin–orbit coupling rest on a further run, with no atom moved and the spins started along c. All the others leave it out.", "The hull is built from a list of measured and predicted phases of these elements, in the same method. Most of those were relaxed by a learned potential and then loosely by DFT, which in a few left the potential's cell as it was.", "In our tests the cohesive energies of 22 transition metals missed by 0.4 eV per atom on average, and a compound carries its elements' errors in proportion.", "The states at the Fermi level are averaged over about 0.1 eV.", "A label such as Na1 counts that element's sites, in the structure's order.", "Our list of phases has no other structure of this formula, so none was compared.", "Without a U, r²SCAN can turn an insulating sulfide or selenide with moments into a metal, as r²SCAN did GaV₄S₈ in our tests, though most such metals had no gap in HSE06 either.", "r²SCAN can give a metal moments that are too large, or that the real one lacks, and can choose the wrong order."], "caution": "Some of these results are doubtful; see the notes after them.", "structure": {"cell": {"a": 6.533, "b": 10.88, "c": 6.955, "beta": 109.18}, "sites": [["Na", "2a", 0, 0, 0], ["Na", "4g", 0, 0.3344, 0], ["Mn", "4h", 0, 0.1706, 0.5], ["Hf", "2d", 0, 0.5, 0.5], ["S", "4i", 0.2299, 0, 0.7033], ["S", "8j", 0.2276, 0.3314, 0.7186]], "relaxed_in": "r²SCAN", "before_relaxation": {"source": "a calculated one from the Alexandria database", "space_group": "C2/m", "cell": {"a": 6.529, "b": 10.897, "c": 7.01, "beta": 108.92}, "sites": [["Na", "2a", 0, 0, 0], ["Na", "4g", 0, 0.3344, 0], ["Mn", "4h", 0, 0.1697, 0.5], ["Hf", "2d", 0, 0.5, 0.5], ["S", "4i", 0.2284, 0, 0.7018], ["S", "8j", 0.2279, 0.331, 0.7159]]}}, "values": {"formation_energy_eV_per_atom": -1.403, "energy_above_hull_meV_per_atom": 26, "cohesive_energy_eV_per_atom": 4.22, "band_gap_eV": 0.0, "states_at_fermi_level_per_eV_per_atom": 0.26, "unenhanced_sommerfeld_coefficient_mJ_per_K2_per_mol_of_atoms": 0.62, "density_g_per_cm3": 3.91, "volume_Å3_per_atom": 19.45, "magnetic_order": "antiferromagnetic", "kind_of_order_is_decided_in_this_method": false, "net_moment_μB_per_formula_unit": 0.0, "formation_energy_with_spin_orbit_eV_per_atom": -1.402, "band_gap_with_spin_orbit_eV": 0.0, "states_at_fermi_level_with_spin_orbit_per_eV_per_atom": 0.26, "dimensions_of_bonding": 3, "is_polar": false, "nearest_neighbours_Å": {"Mn–S": 2.47, "Hf–S": 2.53, "Na–S": 2.82}, "neighbours": {"Na1": "6 S (4 at 2.84 and 2 at 2.92 Å) [NaS₆ octahedron, angles 80 to 100°]", "Na2": "6 S (4 at 2.82 and 2 at 2.87 Å) [NaS₆ octahedron, angles 79 to 102°]", "Mn": "6 S (2 at 2.47, 2 at 2.51 and 2 at 2.69 Å) [MnS₆ octahedron, angles 85 to 93°]", "Hf": "6 S (4 at 2.53 and 2 at 2.60 Å) [HfS₆ octahedron]", "S1": "2 Mn at 2.51 Å, 1 Hf at 2.60 Å and 3 Na (2 at 2.87 and 1 at 2.92 Å)", "S2": "2 Mn at 2.47 and 2.69 Å, 1 Hf at 2.53 Å and 3 Na (2 at 2.82 and 1 at 2.84 Å)"}, "shortest_distances_of_other_pairs_Å": {"Mn–Hf": 3.58, "Na–Na": 3.6, "Mn–Mn": 3.7, "Na–Mn": 3.91, "Na–Hf": 3.91}, "lowest_mixture_of_other_formulas": [{"formula": "Na2HfS3", "space_group": "C2/m", "share_of_atoms": 0.5, "formation_energy_eV_per_atom": -1.72, "structure_is_by_analogy": true}, {"formula": "NaMnS2", "space_group": "Pmn2_1", "share_of_atoms": 0.333, "formation_energy_eV_per_atom": -1.146, "structure_is_by_analogy": true}, {"formula": "MnS", "space_group": "F-43m", "share_of_atoms": 0.167, "formation_energy_eV_per_atom": -1.12, "structure_is_from": "the Materials Project"}], "energy_above_that_mixture_meV_per_atom": 26}, "notes_on_the_results": {"notes": ["Through its 6 S, each Na shares edges with 6 Na, 4 Mn and 2 Hf, and corners with 4 Mn and 2 Hf. Through its 6 S, Mn shares edges with 6 Na, 3 Mn and 3 Hf, and corners with 6 Na. Through its 6 S, Hf shares edges with 6 Na and 6 Mn, and corners with 6 Na.", "The formation energy is relative to bcc Na, antiferromagnetic δ-Mn (lower in r²SCAN than its usual form), hcp Hf and orthorhombic S₈.", "The MnS in the mixture lies 45 meV per atom below its usual form, which is in space group Fm-3m (COD 9008675).", "The magnetic order is undecided, since the lowest states are too close to rank with confidence.", "Its Fermi level lies about 0.4 eV below a gap of about 1.0 eV, with 2 holes between them for every 24 atoms."]}, "run_times": {"relaxation_and_ground_state": ["The learned potential PET-OMat, first guess at the structure, which DFT may not use (12 atoms): 6 s on 4 vCPUs (AMD EPYC).", "r²SCAN single point (12 atoms, 45 k-points, spin-polarised): 16 s on 4 vCPUs (Intel Xeon).", "r²SCAN single point, 18 runs (spin-polarised): from 12 s (12 atoms, 192 k-points, light settings) to 2.0 min (48 atoms, 48 k-points, light settings) on 16 vCPUs (Intel Xeon), summing to 11 min.", "r²SCAN relaxation, 3 runs (spin-polarised): from 22 s (12 atoms, 180 k-points, 6 steps) to 65 s (24 atoms, 90 k-points, 5 steps) on 16 vCPUs (Intel Xeon), summing to 2.5 min.", "r²SCAN single point with band energies (24 atoms, 224 k-points, bands at 182 k-points, spin-polarised): 63 s on 16 vCPUs (AMD EPYC).", "r²SCAN single point with density of states (24 atoms, 48 k-points, 384-point k-mesh for the density of states, spin-polarised): 58 s on 16 vCPUs (Intel Xeon).", "r²SCAN+SOC single point with density of states (24 atoms, 48 k-points, 384-point k-mesh for the density of states): 2.1 min on 16 vCPUs (Intel Xeon).", "Together these used 4.8 vCPU-hours."]}}